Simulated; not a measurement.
{"formula": "CsNaTiBr6", "space_group": "P312", "property": "orbital make-up of the electronic states", "method": {"name": "r²SCAN+rVV10, with Löwdin's projections of the states", "program": "our DFT code", "known_error": "In our tests on 61 crystals, our DFT code and VASP agreed within 0.05 eV on a centre and 1 point on a share nine times in ten, but another choice of orbitals often changes a share by 10 to 60% of itself, and typically moves a centre by 0.1 eV, or by 0.3 for an early metal's d and 0.7 for a metal's p."}, "notes": ["Our DFT code projects the states on free atoms' orbitals, made orthogonal by Löwdin's method, and our own script averages over energy, so counts and shares are approximate.", "A shell's centre is the mean energy of the middle 80% of its filled states, over all its element's atoms, and its marks are the means around their 10% and 90% points. Its count includes its share of the bonds, so a formally empty shell has one too.", "Energies are from the valence-band top, and states are counted down to −17 eV. A shell may have gaps between its marks, so its centre is a mean and needn't be a level. Weight in a distant band can pull a mark far out, and the centre too.", "The shares of the highest filled and the lowest empty state are means over any states that are degenerate with them. Those within 0.3 eV can differ, since a flatter band nearby can outweigh that state.", "The rest of the states lies in shells that aren't named, such as most elements' outer s, or in no orbital, as between the atoms. Most metals' empty p shells aren't projected on, so their neighbours' counts and shares take in part of that weight.", "The empty d shell of Cs isn't projected on, so the other atoms' shares take in part of that weight.", "These states are calculated without spin–orbit coupling, which would split Br 4p and Cs 5p.", "The remaining notes are on the crystal's structure and ground state.", "The gap of a halide in r²SCAN+rVV10 is typically 25 to 35% too narrow, by our tests."], "values": {"filled_shells": {"Cs 5p": {"electrons_per_atom": 6.0, "centre_eV": -6.61, "lower_mark_eV": -6.7, "upper_mark_eV": -6.5}, "Ti 3d": {"electrons_per_atom": 2.5, "centre_eV": null, "lower_mark_eV": null, "upper_mark_eV": -1.7}, "Br 4p": {"electrons_per_atom": 5.5, "centre_eV": -1.25, "lower_mark_eV": -2.5, "upper_mark_eV": -0.1}}, "shares_within_0.3_eV_of_the_valence_band_top_percent": {"Br 4p": 99, "the rest": 1}, "shares_within_0.3_eV_of_the_conduction_band_bottom_percent": {"Ti 3d": 82, "Br 4p": 16, "the rest": 2}, "shares_of_the_highest_filled_state_percent": {"Br 4p": 99, "the rest": 1}, "shares_of_the_lowest_empty_state_percent": {"Ti 3d": 84, "Br 4p": 12, "the rest": 4}}, "structure": {"cell": {"a": 7.1, "c": 7.784}, "sites": [["Cs", "1a", 0, 0, 0], ["Na", "1d", "1/3", "2/3", 0.5], ["Ti", "1f", "2/3", "1/3", 0.5], ["Br", "6l", 0.3854, 0.0396, 0.6889]], "relaxed_in": "r²SCAN+rVV10", "starting_structure": "a calculated one from the Alexandria database"}, "ground_state": {"method": "r²SCAN+rVV10", "program": "our DFT code", "energy_above_hull_meV_per_atom": 83, "magnetic_order": "none"}, "notes_on_the_results": {"notes": ["Part of Ti 3d lies far down, among the s bands, which pull its lower mark down to −5.7 eV, and can pull its centre too, which comes out at −2.20 eV, so neither is given as a value.", "The highest energy at which Cs 5p holds most of the states is −6.56 eV, and the next band begins 3.30 eV above that."]}, "run_times": {"this_property": ["Our DFT code, r²SCAN+rVV10 single point with density of states (9 atoms, 4×4×4 k-mesh, 567-point k-mesh for the density of states): 44 s on 16 vCPUs (Intel Xeon)."]}}